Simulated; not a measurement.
{"formula": "RaMgPH", "space_group": "P3m1", "property": "electric field gradients and quadrupole couplings", "method": {"name": "r²SCAN", "program": "dft", "known_error": "In our tests on 74 crystals, 83 quadrupole couplings of various elements lay typically 10% from the measured ones, and within 25% four times in five, though small ones can be far off."}, "notes": ["The gradients are for atoms at rest. Vzz is the tensor's principal value of largest size. A coupling is the size of eQVzz/h, for the isotope's tabulated quadrupole moment Q (Stone, IAEA, INDC(NDS)-0833, 2021).", "We haven't compared a gradient at Ra with measurement, so the known error doesn't cover it.", "Our tests had no ²H.", "The values leave out spin–orbit coupling.", "The remaining notes are on the crystal's structure and ground state.", "Nearly all the compounds of Ra from which the hull is built are copies of like elements' compounds, so a missing competing phase is likelier than usual.", "The gap in r²SCAN is typically 20 to 30% too narrow, by our tests."], "structure": {"cell": {"a": 4.468, "c": 5.3}, "sites": [["Ra", "1a", 0, 0, 0], ["Mg", "1b", "1/3", "2/3", 0.471], ["P", "1c", "2/3", "1/3", 0.5482], ["H", "1b", "1/3", "2/3", 0.112]], "relaxed_in": "r²SCAN", "starting_structure": "a guess, made by putting other elements into another crystal's structure, with its cell estimated from like compounds, by learned potentials and a fit to DFT's volumes"}, "values": {"sites": {"Ra": {"Vzz_1e21_V_per_m2": 11.6, "asymmetry": 0.0}, "Mg": {"Vzz_1e21_V_per_m2": 0.66, "asymmetry": 0.0, "Vzz_axis": "along c (towards a neighbouring H)", "isotope": "25Mg", "quadrupole_coupling_size_MHz": 3.18, "highest_NQR_line_MHz": 0.954}, "P": {"Vzz_1e21_V_per_m2": -1.14, "asymmetry": 0.0}, "H": {"Vzz_1e21_V_per_m2": 0.194, "asymmetry": 0.0, "isotope": "2H", "quadrupole_coupling_size_MHz": 0.013, "highest_NQR_line_MHz": 0.01}}}, "ground_state": {"method": "r²SCAN", "program": "dft", "energy_above_hull_meV_per_atom": 0, "magnetic_order": "none"}, "run_times": {"this_property": ["r²SCAN single point with electric field gradients (4 atoms, 525 k-points): 8 s on 4 vCPUs (Intel Xeon)."]}}